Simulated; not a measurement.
{"formula": "YAs2O4Cl", "space_group": "P42_12", "property": "spin–orbit splittings at the band edges", "method": {"name": "r²SCAN with spin–orbit coupling", "program": "dft", "known_error": "In our tests on 11 semiconductors with no atom heavier than tellurium, r²SCAN's split-off energies were typically 5% under the measured ones (in Carrier and Wei, arXiv:cond-mat/0403409), while its gaps are usually too narrow, and its spin splittings have had only one test against measurement (Sakano et al., arXiv:1205.3005)."}, "notes": ["The bands, and so the gap, were made self-consistent with spin–orbit coupling, with no atom moved.", "Coordinates of k are in the reciprocal axes of the conventional cell.", "The remaining notes are on the crystal's structure and ground state.", "The gap in r²SCAN is typically 20 to 30% too narrow, by our tests."], "values": {"r²SCAN_gap_without_the_coupling_eV": 3.55, "r²SCAN_gap_with_the_coupling_eV": 3.53, "valence_top_at": "near k = (0, 0, 0.25)", "conduction_bottom_at": "near k = (0, 0, 0.46)", "valence_spin_splitting_meV": 16, "conduction_spin_splitting_meV": 9, "conduction_spin_splitting_coefficient_α_eV_Å": 0.14}, "structure": {"cell": {"a": 7.68, "c": 8.17}, "sites": [["Y", "2a", 0, 0, 0], ["Y", "2c", 0, 0.5, 0.0581], ["As", "8g", 0.1703, 0.251, 0.7146], ["O", "8g", 0.0464, 0.739, 0.8328], ["O", "8g", 0.0945, 0.2389, 0.1455], ["Cl", "2b", 0, 0, 0.5], ["Cl", "2c", 0, 0.5, 0.4427]], "relaxed_in": "r²SCAN", "starting_structure": "a guess, made by putting other elements into another crystal's structure, and relaxing or resizing it with learned potentials"}, "ground_state": {"method": "r²SCAN", "program": "dft", "energy_above_hull_meV_per_atom": 0, "magnetic_order": "none"}, "notes_on_the_results": {"notes": ["Without the coupling, neither edge is a threefold level that lies clear of the other bands, so no split-off energy is given.", "Spins at the valence edge: the band's two branches lie 16 meV apart. The edge lies 0.192 Å⁻¹ from Γ, where time reversal makes them meet, and 64 meV higher than the band there. That is more than the splitting, so the edge has been moved by something else, and no linear coefficient describes it.", "Spins at the conduction edge: the band's two branches lie 8.9 meV apart. The edge lies 0.032 Å⁻¹ from Z, where time reversal makes them meet, and 1.3 meV lower than the band there. Near Z they part by 2αk, with a linear coefficient α of 0.14 eV Å along [0 0 1] and next to nothing across it. The spins keep mostly to one axis, along [0 0 1]. Their component along it makes up 98% of their squared length, with each direction of k weighted by its splitting squared. Rashba's pattern makes up 0% of the spins' squared length, with the same weights."]}, "run_times": {"this_property": ["r²SCAN+SOC single point with band energies (32 atoms, 3×3×3 k-mesh, with a search for the band edges over many further k-points): 2.0 min on 16 vCPUs (Intel Xeon)."]}}